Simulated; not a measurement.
{"formula": "Na2BeSiO4", "space_group": "P2_1/c", "property": "point defect", "of": {"defect": "Mn on Na's site", "site_is_one_of": [["Na", "4e", 0.0015, 0.2097, 0.1102], ["Na", "4e", 0.2642, 0.6837, 0.1397]]}, "method": {"name": "r²SCAN supercell at one k-point, searched from several starting structures in PBEsol, corrected for its size, and set against HSE06's band edges", "program": "VASP 6.6.1, with our DFT code for the band edges and the permittivity, and pydefect 0.10.1 for the correction", "known_error": "Twenty-nine levels of Ti to Cu, nearly all in tetrahedral semiconductors, were 0.2 eV from measured ones on average, but both in gaps of over 3.5 eV were 0.8 too high; formation energies were 0.5 eV off for Schottky and Frenkel pairs, nearly all in halides, and a like calculation of neutral oxygen vacancies was 0.8 eV off."}, "notes": ["Charges from +4 to −2 were calculated, in a supercell of 128 atoms whose images lie 12.1 Å apart. There, at one mean-value k-point, away from Γ, VASP relaxed 45 defect structures with PBEsol, and then, with r²SCAN, the best at each charge that the defect held. A relaxation stops, often at its first step in the second functional, once it is predicted to gain under 4 meV more in the first or 8 meV in the second, and that gain is counted. One that runs out of steps may have up to 50 meV left. The size correction (after Kumagai and Oba) uses a static permittivity of 4.8 to 7.7 by axis.", "Only the nearest neighbours are listed, so longer bonds may be left out.", "The remaining notes are on the crystal's structure and ground state.", "The gap in r²SCAN is typically 20 to 30% too narrow, by our tests."], "caution": "Some of these results are doubtful; see the notes after them.", "values": {"stable_charges": null, "transition_levels": null, "formation_energy_with_fermi_level_at_valence_band_top_eV": null, "formation_energy_with_fermi_level_in_mid_gap_eV": null}, "structure": {"cell": {"a": 7.023, "b": 4.938, "c": 9.896, "beta": 90.03}, "sites": [["Na", "4e", 0.0015, 0.2097, 0.1102], ["Na", "4e", 0.2642, 0.6837, 0.1397], ["Be", "4e", 0.499, 0.6582, 0.412], ["Si", "4e", 0.278, 0.156, 0.3419], ["O", "4e", 0.0605, 0.2354, 0.3756], ["O", "4e", 0.3143, 0.6635, 0.8787], ["O", "4e", 0.3174, 0.207, 0.1807], ["O", "4e", 0.4385, 0.168, 0.9254]], "relaxed_in": "r²SCAN", "starting_structure": "a calculated one from the Materials Project"}, "ground_state": {"method": "r²SCAN", "program": "our DFT code", "energy_above_hull_meV_per_atom": 0, "magnetic_order": "none"}, "notes_on_the_results": {"notes": ["The band edges are HSE06's, by our DFT code, 6.5 eV apart. Aligned by the mean electrostatic potential, HSE06's valence-band top lies 0.83 eV below r²SCAN's, and its conduction-band bottom 0.20 eV above r²SCAN's, whose gap is 5.49 eV with the supercell's settings. Unless it is said below, a deep level stays put while those edges move, so its depth changes by that edge's shift.", "The defect's levels aren't settled, since at a charge of +4 a run didn't finish or didn't settle.", "The study goes on without counting those runs of the defect, so none of the numbers below is settled. That leaves no calculated state at a charge of +4, though one there may be stable. It may lie far lower, so any formation energy below may be far too high, and any charge beyond those that were calculated is a guess. As the Fermi level rises through the gap, the defect's charge goes from +3 to +2, then +1, then 0. (+3/+2) lies 0.29 eV above the valence-band top and 6.23 eV below the conduction-band bottom. (+2/+1) lies 1.22 eV above the valence-band top and 5.30 eV below the conduction-band bottom. (+1/0) lies 5.97 eV above the valence-band top and 0.56 eV below the conduction-band bottom.", "At a charge of +3, with three unpaired electrons and 94% of the atoms' spin on one Mn, it has 6 O at 1.97 to 2.03 Å, where Na had 6 O at 2.31 to 2.66 Å. At a charge of +2, with four unpaired electrons and 96% of the atoms' spin on one Mn, it has 6 O at 1.98 to 2.33 Å, where Na had 6 O at 2.31 to 2.66 Å. At a charge of +1, with five unpaired electrons and 96% of the atoms' spin on one Mn, it has 6 O at 2.15 to 2.56 Å, where Na had 6 O at 2.31 to 2.66 Å. At a charge of 0, with four unpaired electrons and 98% of the atoms' spin on one Mn, it has 4 O at 2.17 to 2.37 Å, where Na had 6 O at 2.31 to 2.66 Å (of which 2 O are now 2.96 to 2.99 Å away).", "Formation energy, not settled: −0.32 eV with the Fermi level in mid-gap (−5.10 eV at the valence-band top and 2.39 eV at the conduction-band bottom), under the conditions of growth that favour the defect most, with chemical potentials, counted from the elements at 0 K, of 0.00 eV for Mn and −1.15 eV for Na, in equilibrium with elemental Mn, solid BeO from the Materials Project, solid MnO from the Materials Project and solid Na₂BeSi₂O₆ from the Materials Project. Where the energy is below zero, the defect would form until it had moved the Fermi level.", "At a charge of +2 the defect can capture an electron from the conduction-band bottom, which frees 5.30 eV. Its luminescence isn't settled, since its levels aren't, so these numbers are only for information. The atoms then move, by 3.8 amu^½ Å in mass-weighted distance, and give 1.75 eV to phonons, so the emission peaks at 3.55 eV. Of that relaxation, 0.42 eV is the correction for the cell's size, mostly for the ions' polarisation beyond it. The motion and its forces are only those within the cell. By the forces that set off that motion, the phonons' mean energy is 68 meV, and so the Huang–Rhys factor is 26. That makes the band 0.81 eV wide at half its height in the cold, and 0.87 eV at 300 K. The two states' parabolas cross 1.8 eV up, which is the classical barrier to capture without light. Any error in HSE06's gap passes into these energies.", "At a charge of +4 at least one starting structure didn't settle, or rearranged the whole cell, and is left out. It didn't settle on every site, so a lower one may have been missed. Where Mn has a partly filled d or f shell, its levels are less sure, since r²SCAN misplaces such a shell. That near the valence-band top, and at so high a charge, (+3/+2) may not lie in the gap at all, given the error of the correction for the cell's size."]}, "run_times": {"this_property": ["Our DFT code, r²SCAN single point (32 atoms, 32 k-points): 15 s on 4 vCPUs (Intel Xeon 6975P-C).", "Our DFT code, HSE06 single point with band energies (32 atoms, 18 k-points, bands at 1 k-point): 2.2 min on 16 vCPUs (Intel Xeon).", "Our DFT code, r²SCAN single point with band energies (32 atoms, 72 k-points, bands at 4 k-points): 41 s on 4 vCPUs (Intel Xeon Platinum 8488C).", "Our DFT code, r²SCAN DFPT Γ-point phonons, permittivity and Born charges with their ground state (32 atoms, 32 k-points, further k-points of its own for the field's response): 40 s on 16 vCPUs (AMD EPYC).", "pydefect, finite-size charge corrections, 43 runs: 1 to 4 s each on 4 vCPUs, summing to 92 s.", "Its runs, timed or not, include those on the perfect crystal, and any on an element, but not those behind its hull of competing phases."]}}